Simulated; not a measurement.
{"formula": "BaGa2TeO6", "space_group": "C2/c", "property": "band gap under pressure", "method": {"name": "r²SCAN, from cells of slightly less and more volume with the shape and atoms relaxed, at 0 K", "program": "dft", "known_error": "In our tests of r²SCAN on nine mostly stiff crystals without moments, the gap's dE/d ln V was on average 1.0 eV from the measured one and its dE/dP 7 meV per GPa, though a soft crystal's error per GPa can be many times that."}, "notes": ["The slopes leave out spin–orbit coupling, which can change them.", "The remaining notes are on the crystal's structure and ground state.", "The gap in r²SCAN is typically 20 to 30% too narrow, by our tests."], "caution": "Some of these results are doubtful; see the notes after them.", "structure": {"cell": {"a": 10.801, "b": 10.043, "c": 6.039, "beta": 107.36}, "sites": [["Ba", "4e", 0, 0.1554, 0.25], ["Ga", "8f", 0.2222, 0.0924, 0.816], ["Te", "4e", 0, 0.6346, 0.25], ["O", "8f", 0.1098, 0.3542, 0.0951], ["O", "8f", 0.1155, 0.2403, 0.6821], ["O", "8f", 0.1705, 0.0149, 0.0518]], "relaxed_in": "r²SCAN", "starting_structure": "a calculated one from the Alexandria database"}, "values": {"gap_slope_with_pressure_meV_per_GPa": 9.5, "gap_slope_with_log_volume_eV": -0.53, "least_direct_gap_slope_with_log_volume_eV": -0.9, "hydrostatic_bulk_modulus_GPa": 55.8}, "ground_state": {"method": "r²SCAN", "program": "dft", "energy_above_hull_meV_per_atom": 74, "band_gap_eV": 3.52, "band_gap_with_spin_orbit_eV": 3.5, "magnetic_order": "none"}, "notes_on_the_results": {"notes": ["With 2% less and more volume (steps of 0.02 in ln V), and the shape and atoms relaxed, the pressure changes by +1.20 and −1.04 GPa, which is a bulk modulus of 55.8 GPa. Each 1% of volume changes a by 0.20%, b by 0.67% and c by 0.15%, and the angles too.", "The r²SCAN gap changes by +13 meV when squeezed and by −9 meV when stretched, so dE/d ln V is −0.53 eV and dE/dP is 9.5 meV per GPa.", "The least direct gap changes by +19 meV when squeezed and by −17 meV when stretched, so its dE/d ln V is −0.90 eV and its dE/dP is 16.2 meV per GPa.", "A slope of under 1 eV in the volume is within the method's error, so even its sign is unsure."]}, "run_times": {"this_property": ["r²SCAN relaxation in a fixed cell, 7 runs (20 atoms, 120 k-points): from 12 s (2 steps) to 31 s (6 steps) on 16 vCPUs (AMD EPYC), summing to 3.0 min.", "r²SCAN single point with band energies, 3 runs (20 atoms, 36 k-points, bands at 53 k-points): 10 to 13 s each on 16 vCPUs (AMD EPYC), summing to 33 s.", "Together these used 58 vCPU-minutes."]}}